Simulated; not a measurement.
{"film": "amorphous Ga–Zn oxide (Ga:Zn = 1:1)", "defect": "two H in an oxygen vacancy", "method": "Plane-wave PAW DFT in VASP 6.6.1, with the potentials In_d, Ga_d_GW, Zn, O and H, at 450 eV, in a periodic amorphous cell of about 72 metal atoms, made self-consistent at the one k-point (¼, ¼, ¼). Each run begins with a rough one in PBEsol, which in a charged cell gives a BRMIX warning, as it starts from neutral atoms. Every run is a single point at a structure that r²SCAN relaxed in our DFT code, in a cell that a learned potential had quenched. A defect's structure is a minimum from a search about one site. It needn't be the lowest there, nor its charge the stable one. The cell has one defect for about 100 O, and a uniform background cancels any charge. Its O are matched to the perfect film's by the least movement, which also names any vacant site, and a distance from the defect is from the nearest of that site and its H. r²SCAN and LAK are meta-GGAs, and HSE06 is a screened hybrid. A quadrupole coupling, as NMR sees it, is C_Q = eQV_zz/h, where V_zz is the largest principal value in size of the electric field gradient at the nucleus, with the atoms at rest and no spin. η is that tensor's asymmetry, from 0 to 1, and near 1 the sign of C_Q means little. Q is 2.85783 for ²H, −25.58 for ¹⁷O, 772 for ¹¹⁵In, 107 for ⁷¹Ga and 122 for ⁶⁷Zn, in mb (Pyykkö, Mol. Phys. 116, 1328, 2018), the last good to 8%. The cores are frozen, so their polarisation is left out. The atoms described are any H, any hydroxyl's O, the nearest metal to any H on metal and, where electrons are trapped, the nearby metal or pair of metals whose spheres gain most s electrons in r²SCAN. Beside an H, those must also match the metals that hold the electrons in our DFT code. If that leaves no O or no metal, the most changed one is added, which is that within 4 Å whose 1s level the defect moves most, up or down. In, Ga and Zn count as bonded to O within 2.65, 2.35 and 2.5 Å, and to H within 2.45, 2.2 and 2.25, and H to O within 1.3.", "film's_making": "The film is modelled by 8 cubic, periodic and stoichiometric cells of 162 atoms, with no surface and no hydrogen of their own. A learned potential cooled each from a melt, at 10 K/ps from 1,900 to 700 K, at no pressure. r²SCAN relaxed the cells to zero pressure, though a cube keeps a shear stress of about 1 GPa, and aged them: it put a vacancy (neutral, and +2) or a proton at each O, or a hydride beside each metal atom, relaxed, undid that and relaxed again, and kept any form that was over 0.04 eV lower with no O–O or metal–metal bond. A wider search can still find lower ones. A sputtered or ALD film isn't made so, and its structure may differ.", "known_errors": "Against PySCF's r²SCAN with all electrons in 11 small molecules, the gradients at In, Ga and Zn were on average 10 to 12% too small with the usual potentials, and 2 to 4% with semicore ones, which free the next s and p shells. With either they were about 4% too small at O, and 3% too large at H. In four cells of amorphous InGaZnO₄, semicore potentials raised In's by 10%, Ga's by 9% and Zn's by 4%. No value here is corrected for that. In five defects' cells with the usual potentials, a cutoff of 600 eV or four k-points moved an element's in r²SCAN by under 1% on average. No larger cell was tried, and no second code has repeated a film.", "lab_check": "Against seven measured couplings of Zn, Ga and O in crystalline oxides and hydroxides, r²SCAN's median miss was 20%, which misses our bar of 15%, LAK's 20% and HSE06's 18%. r²SCAN's were 20 to 26% too small at three Ga, 43% at the one Zn, and up to 17% too large at three O. With semicore potentials, which we tried afterwards, its median miss was 18%. We found none at In or H, or in a film.", "series": "Quadrupole couplings: pairs of H in oxygen vacancies in amorphous Ga–Zn oxide (Ga:Zn = 1:1)", "cell": {"name": "cell 2, site 115", "atoms_with_no_defect": "Ga36 Zn36 O90", "side_Å": 12.53, "film's_density_g/cm³": 5.17}, "charge": "0", "hydrogen_is": "two H on metals", "metals_about_the_vacant_site_in_the_perfect_film": "Ga2Zn", "atoms_within_4_Å_of_the_defect_or_described_below,_by_their_numbers_in_this_cell,_xyz_in_Å": "the vacant site: -0.16 -0.22 -1.77; H 161: 0.00 0.00 0.00; H 162: -0.88 -0.37 -2.15; Zn 49: -1.38 -1.32 -0.85; Zn 41: -0.67 1.21 0.99; Ga 32: 0.01 -0.05 -3.60; Ga 17: 1.55 0.69 -0.66; O 152: 1.46 0.51 -2.44; O 90: 0.71 2.33 0.04; O 121: 2.26 -0.94 0.11; O 103: -1.57 -0.54 -4.58; O 119: -2.35 -0.74 0.80; O 156: -2.84 -2.13 -1.97; O 149: -0.45 -2.88 -0.18; Zn 43: -2.23 -2.21 -3.97; Ga 30: 1.39 -2.65 -0.33; O 87: 1.07 -1.41 -4.33; Zn 40: -2.74 0.98 -4.25; O 146: -0.20 -1.60 2.68; O 160: -0.12 1.62 2.80; O 123: -2.48 1.98 0.77; O 97: 0.37 1.49 -4.58; O 145: 1.71 -3.11 -2.06; Ga 5: -1.98 -1.62 2.41; Zn 52: 1.91 2.12 -3.46; Zn 45: 0.61 -0.03 3.62; O 95: -4.33 0.36 -1.13; Ga 26: 2.46 -2.18 -3.46; O 158: -2.20 2.71 -3.66; Ga 1: -3.60 0.57 0.53; O 135: 3.14 1.91 -0.56; Ga 34: 3.40 -0.56 1.58; Ga 14: -4.45 -1.48 -1.51; O 107: -4.41 -0.04 -3.63; O 86: -1.45 -3.91 -3.61; Ga 33: 2.32 3.12 0.64", "nuclei": [{"nucleus": "²H of atom 161", "is": "an H on metal", "neighbours_(and_how_many_O_each_metal_has)": "Zn at 1.70 Å (3 O), Ga at 1.82 Å (4 O), Zn at 2.09 Å (3 O); nearest O at 2.44 and 2.45 Å", "C_Q_MHz": {"r²SCAN": -0.042, "LAK": -0.044, "HSE06": -0.044}, "η": {"r²SCAN": 0.56, "LAK": 0.54, "HSE06": 0.55}}, {"nucleus": "²H of atom 162", "is": "an H on metal", "neighbours_(and_how_many_O_each_metal_has)": "Zn at 1.69 Å (3 O), Ga at 1.73 Å (4 O); nearest O at 2.51 and 2.53 Å", "C_Q_MHz": {"r²SCAN": 0.081, "LAK": 0.083, "HSE06": 0.085}, "η": {"r²SCAN": 0.04, "LAK": 0.03, "HSE06": 0.06}}, {"nucleus": "¹⁷O of atom 135", "is": "the most changed O within 4 Å", "neighbours_(and_how_many_O_each_metal_has)": "Ga at 1.89 Å (5 O), Ga at 1.89 Å (4 O), Ga at 2.00 Å (4 O)", "from_the_defect_Å": 3.71, "in_the_perfect_film": "Ga at 1.82 Å (4 O), Ga at 1.88 Å (5 O), Zn at 2.00 Å (5 O)", "moved_from_there_Å": 1.04, "in_the_perfect_film_in_r²SCAN": {"C_Q_MHz": 4.72, "η": 0.76}, "C_Q_MHz": {"r²SCAN": 5.01, "LAK": 4.78, "HSE06": 5.13}, "η": {"r²SCAN": 0.32, "LAK": 0.32, "HSE06": 0.32}}, {"nucleus": "⁶⁷Zn of atom 41", "is": "the nearest metal to an H on metal", "neighbours": "O at 1.94, 1.98 and 2.01 Å; H at 1.70 Å; nearest metal Ga at 2.81 Å", "from_the_defect_Å": 1.7, "in_the_perfect_film": "O at 1.92, 1.96, 1.96 and 2.25 Å; nearest metal Zn at 2.96 Å", "moved_from_there_Å": 0.18, "in_the_perfect_film_in_r²SCAN": {"C_Q_MHz": 29.7, "η": 0.44}, "C_Q_MHz": {"r²SCAN": 16.5, "LAK": 16.9, "HSE06": 17.1}, "η": {"r²SCAN": 0.47, "LAK": 0.49, "HSE06": 0.49}}, {"nucleus": "⁶⁷Zn of atom 49", "is": "the nearest metal to an H on metal", "neighbours": "O at 1.93, 2.00 and 2.01 Å; H at 1.69 and 2.09 Å; nearest metal Ga at 3.11 Å", "from_the_defect_Å": 1.69, "in_the_perfect_film": "O at 1.93, 1.94, 1.97 and 1.98 Å; nearest metal Zn at 2.92 Å", "moved_from_there_Å": 0.03, "in_the_perfect_film_in_r²SCAN": {"C_Q_MHz": -6.9, "η": 0.79}, "C_Q_MHz": {"r²SCAN": -11.1, "LAK": -11.3, "HSE06": -11.5}, "η": {"r²SCAN": 0.22, "LAK": 0.21, "HSE06": 0.22}}], "other_atoms_within_4_Å": {"columns": "the atom (and its neighbours), its distance from the defect in Å, C_Q in MHz in the perfect film in r²SCAN, the same here in r²SCAN, LAK and HSE06, and η here in r²SCAN", "rows": ["Ga 32 (4 O and 1 H, was 4 O) 1.73 -6.6 9.8 9.9 10.3 0.85", "Ga 17 (4 O and 1 H, was 4 O) 1.82 -16.7 -12.7 -12.8 -13.2 0.85", "O 152 (Ga2Zn, was GaZn2) 1.90 -4.41 3.38 3.09 3.58 0.84", "O 90 (Ga2Zn2, was Ga2Zn) 2.44 4.65 2.10 2.09 2.18 0.13", "O 121 (Ga3) 2.45 6.07 6.37 6.00 6.58 0.43", "O 103 (GaZn2) 2.53 3.67 2.85 2.71 2.92 0.93", "O 119 (Ga2Zn, was Ga2Zn2) 2.59 2.39 4.57 4.35 4.72 0.54", "O 156 (GaZn3) 2.64 3.08 -3.01 -2.88 -3.14 0.70", "O 149 (GaZn2, was GaZn3) 2.92 3.63 5.21 4.87 5.36 0.71", "Zn 43 (4 O) 2.92 -23.9 -27.8 -28.0 -29.2 0.58", "Ga 30 (4 O) 3.01 -16.3 15.0 15.0 15.6 0.88", "O 87 (Ga3) 3.08 6.10 5.69 5.27 5.94 0.35", "Zn 40 (4 O) 3.12 -21.0 22.1 22.6 -23.1 0.99", "O 146 (GaZn2) 3.12 5.01 5.28 4.90 5.46 0.34", "O 160 (Zn4) 3.24 3.07 3.02 2.86 3.09 0.28", "O 123 (Ga2Zn) 3.27 5.06 4.90 4.54 5.10 0.41", "O 97 (Ga2Zn) 3.30 6.10 5.27 4.91 5.44 0.82", "O 145 (Ga2Zn) 3.45 6.07 6.03 5.67 6.19 0.37", "Ga 5 (4 O) 3.51 -12.5 -9.8 -9.8 -10.3 0.82", "Zn 52 (4 O) 3.55 -13.8 16.9 17.2 17.3 0.34", "Zn 45 (4 O) 3.67 10.7 9.3 9.5 9.5 0.38", "O 95 (Ga3) 3.67 5.97 6.15 5.79 6.34 0.26", "Ga 26 (4 O) 3.68 14.1 17.8 17.8 18.4 0.66", "O 158 (GaZn2) 3.68 5.49 5.45 5.20 5.56 0.54", "Ga 1 (4 O) 3.69 16.4 -11.6 -11.5 -12.0 0.04", "Ga 34 (4 O) 3.79 -7.3 5.6 5.6 5.8 0.85", "Ga 14 (4 O) 3.80 14.5 12.9 13.1 13.2 0.89", "O 107 (Ga2Zn) 3.84 -3.07 -3.42 -3.21 -3.60 0.90", "O 86 (Zn3) 3.87 4.97 4.61 4.33 4.75 0.16", "Ga 33 (4 O) 3.94 -16.6 20.8 20.9 21.6 0.40"]}, "run_times": ["r²SCAN ground state, with core levels and field gradients, in VASP, 2 runs (162 to 163 atoms): 400 to 579 s each on 16 vCPUs (AMD EPYC, Intel Xeon).", "LAK ground state, with core levels and field gradients, in VASP (163 atoms): 677 s on 16 vCPUs (AMD EPYC).", "HSE06 ground state, with core levels and field gradients, in VASP (163 atoms): 1,758 s on 16 vCPUs (AMD EPYC)."]}